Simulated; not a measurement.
{"formula": "Y2CoRu3Si4", "space_group": "P-4m2", "property": "electric field gradients and quadrupole couplings", "method": {"name": "r²SCAN", "program": "dft", "known_error": "In our tests on 74 crystals, 83 quadrupole couplings of various elements lay typically 10% from the measured ones, and within 25% four times in five, though small ones can be far off."}, "notes": ["The gradients are for atoms at rest. Vzz is the tensor's principal value of largest size. A coupling is the size of eQVzz/h, for the isotope's tabulated quadrupole moment Q (Stone, IAEA, INDC(NDS)-0833, 2021). A site's number counts its element's sites in the structure's order.", "The remaining notes are on the crystal's structure and ground state.", "r²SCAN puts the magnetic metals Cr, Fe and Co too low in energy beside many of their compounds, so one that has been made can seem unstable, most of all where that element is among its competing phases."], "caution": "Some of these results are doubtful; see the notes after them.", "structure": {"cell": {"a": 4.081, "c": 9.644}, "sites": [["Y", "2g", 0, 0.5, 0.2485], ["Co", "1a", 0, 0, 0], ["Ru", "1b", 0.5, 0.5, 0], ["Ru", "1c", 0.5, 0.5, 0.5], ["Ru", "1d", 0, 0, 0.5], ["Si", "2g", 0, 0.5, 0.6208], ["Si", "2g", 0, 0.5, 0.8822]], "relaxed_in": "r²SCAN", "starting_structure": "a calculated one, made by putting other elements into a structure from the Materials Project or the Crystallography Open Database and relaxing it with the learned potential PET-OMat"}, "values": {"sites": {"Y": {"Vzz_1e21_V_per_m2": -7.48, "asymmetry": 0.08}, "Co": {"Vzz_1e21_V_per_m2": -3.14, "asymmetry": 0.0, "Vzz_axis": "along c", "isotope": "59Co", "quadrupole_coupling_size_MHz": 31.9, "highest_NQR_line_MHz": 6.84}, "Ru1": {"Vzz_1e21_V_per_m2": -1.19, "asymmetry": 0.0, "isotope": "101Ru", "quadrupole_coupling_size_MHz": 13.2, "highest_NQR_line_MHz": 3.97}, "Ru2": {"Vzz_1e21_V_per_m2": 7.78, "asymmetry": 0.0, "isotope": "101Ru", "quadrupole_coupling_size_MHz": 86.6, "highest_NQR_line_MHz": 26.0}, "Ru3": {"Vzz_1e21_V_per_m2": 7.75, "asymmetry": 0.0, "isotope": "101Ru", "quadrupole_coupling_size_MHz": 86.2, "highest_NQR_line_MHz": 25.9}, "Si1": {"Vzz_1e21_V_per_m2": 2.41, "asymmetry": 0.0}, "Si2": {"Vzz_1e21_V_per_m2": -1.98, "asymmetry": 0.81}}}, "ground_state": {"method": "r²SCAN", "program": "dft", "energy_above_hull_meV_per_atom": 14, "magnetic_order": "none"}, "notes_on_the_results": {"notes": ["By Löwdin's projections, Co's d orbitals hold 8.00 electrons, and dxy + dx²−y² − (dxz + dyz)/2 − dz² is −0.21, with z along the axis of Vzz. These counts move charge from anions to cations, so they compare only between sites with like neighbours, and to about 0.03 electron. A positive imbalance makes Vzz more positive, but uneven p orbitals, which aren't counted, often outweigh it.", "At Y, Ru1, Ru2, Ru3, Si1 and Si2, a coarser mesh of k-points may change the gradient by up to a quarter, or by 0.04 × 10²¹ V/m² where it is small.", "Where the asymmetry is near 1, Vzz's sign and axis say little."]}, "run_times": {"this_property": ["r²SCAN single point with electric field gradients (10 atoms, 2,352 k-points): 24 s on 16 vCPUs (AMD EPYC).", "r²SCAN single point with electric field gradients (10 atoms, 1,152 k-points): 62 s on 4 vCPUs (AMD EPYC).", "r²SCAN single point (10 atoms, 576 k-points): 37 s on 4 vCPUs (AMD EPYC).", "Together these used 13 vCPU-minutes."]}}